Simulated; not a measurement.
{"formula": "CsTlMn2Cl6", "space_group": "C2/c", "property": "refractive index and optical absorption", "method": {"name": "r²SCAN+U+rVV10 by independent particles, moved to HSE06's gap, without excitons, local fields, phonons or spin–orbit coupling", "program": "dft", "known_error": "We have no test on magnets, and in our tests on 54 other crystals with direct gaps over 1.2 eV, it missed the refractive index measured below the gap by 3% on average."}, "notes": ["In a magnet one shift for all transitions is crude, and those within an ion's own shell, which colour many such crystals, are missing. If p, d or f levels of Tl form a band edge, spin–orbit coupling mixes them, which can brighten a weak or forbidden transition, though not one that parity forbids.", "Spin–orbit coupling, which is left out, narrows the band gap by an estimated 0.20 eV, and may move the onsets by as much.", "The onsets share the error of HSE06's gap. In our tests on 44 magnetic insulators of 3d metals, HSE06 missed the measured gap, mostly an edge of absorption, by 0.7 eV on average, and was usually too wide.", "Coordinates of k are in the reciprocal axes of the conventional cell.", "The remaining notes are on the crystal's structure and ground state.", "In our tests on five chlorides and bromides, the gap in r²SCAN with a U was up to 1.5 eV too narrow.", "With spin–orbit coupling a gap in r²SCAN+U+rVV10 is usually too narrow, so it needn't be nearer the real one than the gap without.", "r²SCAN+U+rVV10 can choose the wrong magnetic order, or give one to a crystal that really has none."], "caution": "The crystal's structure or ground state is in some doubt; see the notes after the results.", "values": {"refractive_index_at_long_wavelengths": 1.76, "electronic_permittivity": 3.1, "refractive_index_at_589_nm": 1.79, "refractive_index_at_589_nm_by_polarisation": {"nearly perpendicular to the ab plane": 1.78, "along b": 1.79, "at 4° from a": 1.81}, "birefringence_at_long_wavelengths": 0.032, "birefringence_at_589_nm": 0.034, "abbe_number": 31, "onset_of_direct_absorption_at_1_per_μm_eV": 4.99, "onset_above_band_gap_eV": 0.11, "onset_of_direct_absorption_at_10_per_μm_eV": 5.24, "direct_absorption_at_589_nm_per_μm": 0, "efficiency_of_an_ideal_solar_cell_0.5_μm_thick_by_direct_absorption_percent": 0.0}, "structure": {"cell": {"a": 14.392, "b": 12.05, "c": 7.34, "beta": 107.11}, "sites": [["Cs", "4e", 0, 0.2004, 0.25], ["Tl", "4e", 0, 0.6421, 0.25], ["Mn", "8f", 0.2227, 0.0829, 0.7564], ["Cl", "8f", 0.1094, 0.4402, 0.1571], ["Cl", "8f", 0.1348, 0.0313, -0.0171], ["Cl", "8f", 0.1899, 0.2688, 0.6797]], "relaxed_in": "r²SCAN+U+rVV10 (U = 1.7 eV on Mn)", "starting_structure": "a calculated one from the Alexandria database"}, "ground_state": {"method": "r²SCAN+U+rVV10", "program": "dft", "energy_above_hull_meV_per_atom": 107, "magnetic_order": "antiferromagnetic"}, "notes_on_the_results": {"notes": ["Every transition is moved up by 0.70 eV, which makes the least direct gap 4.88 eV, as in HSE06. That is also its band gap.", "The transition across r²SCAN+U+rVV10's least direct gap, at the zone-boundary point k = (1, 0, 0), is weak: its Kane energy 2|p|²/m is 0.04 eV, as a mean over polarisations. The first transition at that point whose mean Kane energy is 1 eV or more lies 1.13 eV higher.", "The polarisations' onsets lie close together: their spread, from where one reaches 1 per μm to where all do, is 0.05 eV.", "Up to 12 eV, the mean ε₂, smoothed, has peaks of 3.3 at 6.8 eV and 3.4 at 10.5 eV.", "The remaining notes are on the crystal's structure and ground state.", "The crystal's relaxation moved far from the starting structure."]}, "run_times": {"this_property": ["HSE06 single point with band energies (20 atoms, 12 k-points, bands at 1 k-point, spin-polarised): 7.8 min on 16 vCPUs (AMD EPYC).", "r²SCAN+U+rVV10 single point with independent-particle optics, 2 runs (20 atoms, 75 k-points, spin-polarised): 4.0 min (1 k-point for the optics, 71 empty bands) and 35 min (126 empty bands) on 16 vCPUs (Intel Xeon).", "Together these used 12 vCPU-hours."]}}